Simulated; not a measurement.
{"formula": "Na3SbO3", "space_group": "I-43m", "property": "point defect", "of": {"defect": "interstitial Sb"}, "method": {"name": "r²SCAN supercell at one k-point, searched from several starting structures in PBEsol, corrected for its size, and set against HSE06's band edges", "program": "VASP 6.6.1, with our DFT code for the band edges and the permittivity, and pydefect 0.10.1 for the correction"}, "notes": ["O₂ is taken as no richer than at 1000 K and 1 bar, and all else is at 0 K.", "The remaining notes are on the crystal's structure and ground state.", "The gap in r²SCAN is typically 20 to 30% too narrow, by our tests."], "caution": "Some of these results are doubtful; see the notes after them.", "structure": {"cell": {"a": 9.465}, "sites": [["Na", "24g", 0.1216, 0.1216, 0.3972], ["Sb", "8c", 0.3547, 0.3547, 0.3547], ["O", "24g", 0.1304, 0.1304, 0.6486]], "relaxed_in": "r²SCAN", "starting_structure": "a calculated one from the Materials Project"}, "values": {"host_band_gap_eV": 4.08, "stable_charges": [3, 1, 0, -1], "further_charges_may_be_stable": true, "transition_levels": [{"charges": "+3/+1", "above_valence_band_eV": 0.61, "below_conduction_band_eV": 3.48}, {"charges": "+1/0", "above_valence_band_eV": 2.03, "below_conduction_band_eV": 2.06}, {"charges": "0/-1", "above_valence_band_eV": 2.46, "below_conduction_band_eV": 1.63}], "formation_energy_with_fermi_level_at_valence_band_top_eV": {"+3": 0.71, "+2": 1.36, "+1": 1.93, "0": 3.96, "-1": 6.42, "-2": 10.98}, "formation_energy_with_fermi_level_in_mid_gap_eV": 3.96, "growth_for_these_energies": {"favours_the_defect": "most", "chemical_potentials_from_elements_at_0_K_eV": {"Sb": 0.0}, "in_equilibrium_with": ["elemental Sb"]}, "opposite_growth": {"chemical_potentials_from_elements_at_0_K_eV": {"Sb": -1.56}, "in_equilibrium_with": ["solid Na₅SbO₅ (structure by analogy)"], "adds_to_formation_energy_eV": 1.56}, "unpaired_electrons": {"+3": 0, "+1": 0, "0": 1, "-1": 0}, "capture_of_a_carrier": {"charge_before": 1, "captures": "electron", "zero_phonon_line_eV": 2.06, "relaxation_energy_eV": 1.19, "mean_phonon_energy_meV": 30, "huang_rhys_factor": 39.6, "classical_barrier_to_nonradiative_capture_eV": 0.16, "emission_peak_if_radiative_eV": 0.87, "emission_width_at_300_K_eV": 0.62}}, "ground_state": {"method": "r²SCAN", "program": "our DFT code", "energy_above_hull_meV_per_atom": 0, "magnetic_order": "none"}, "notes_on_the_results": {"notes": ["Charges from +3 to −3 were calculated, in a supercell of 56 atoms whose images lie 9.5 Å apart. There, at one mean-value k-point, away from Γ, VASP relaxed 24 defect structures with PBEsol, and then, with r²SCAN, the best at each charge that the defect held. A relaxation stops, often at its first step in the second functional, once it is predicted to gain under 4 meV more in the first or 8 meV in the second, and that gain is counted. One that runs out of steps may have up to 50 meV left. The size correction (after Kumagai and Oba) uses a static permittivity of 6.5.", "Aligned by the mean electrostatic potential, HSE06's valence-band top lies 0.44 eV below r²SCAN's, and its conduction-band bottom 0.24 eV above r²SCAN's, whose gap is 3.40 eV with the supercell's settings. These values leave out spin–orbit coupling, which narrows the ground state's gap by 0.05 eV. Unless it is said below, a deep level stays put while those edges move, so its depth changes by that edge's shift.", "The level (+3/+1) takes more than one electron at once, but there the charge +2 lies 0.03 eV higher, so near that a negative U isn't shown.", "At a charge of +3, it has 4 O at 2.06 to 2.16 Å, and one Na atom has moved 1.9 Å away from it. At a charge of +1, it has 2 O at 1.94 to 2.17 Å, and one Sb atom has moved 1.4 Å away from it. At a charge of 0, with one unpaired electron and 37% of the atoms' spin on one Sb, it has 2 O at 1.94 to 1.98 Å, and one Sb atom has moved 1.6 Å away from it. At a charge of −1, it has 1 O at 2.01 Å, and one Sb atom has moved 1.3 Å away from it.", "At a charge of +1 the defect can capture an electron from the conduction-band bottom, which frees 2.06 eV. The atoms then move, by 8.0 amu^½ Å in mass-weighted distance, and give 1.19 eV to phonons, so the emission peaks at 0.87 eV. Of that relaxation, 0.26 eV is the correction for the cell's size, mostly for the ions' polarisation beyond it. The motion and its forces are only those within the cell. By the forces that set off that motion, the phonons' mean energy is 30 meV, and so the Huang–Rhys factor is 40. That makes the band 0.45 eV wide at half its height in the cold, and 0.62 eV at 300 K. The two states' parabolas cross 0.16 eV up, which is the classical barrier to capture without light. Any error in HSE06's gap passes into these energies. Stiff modes rule the phonons' mean energy, so the Huang–Rhys factor is a lower bound. The electron is taken from its band's edge, though by this method it first traps itself in this crystal, by perhaps 0.51 eV, which would lower the zero-phonon line by as much. In our tests in GaN, this method's emission peaks were 0.15 to 0.9 eV too low.", "The search stops at a charge of +3, though the defect has more electrons to lose. So a level may be missing, and the formation energy too high where the Fermi level is low.", "With the Fermi level at the valence-band top, the formation energy is 15.96 eV at a charge of −3. By these runs that charge is never stable, and in a larger cell the defect may not keep it.", "At a charge of −2, where it isn't stable, the last carriers may be the band's own, which only so small a cell holds near the defect. The size correction reaches 3.6 eV, so the energy at a charge of +3 and +2 is less sure. Each charge's spin was chosen at a k-point that splits degenerate levels, and in PBEsol unless another came close there, so a higher one may be the true one. Only its likeliest places were calculated, so a lower one may have been missed. Only the nearest neighbours are listed, so longer bonds may be left out. HSE06 often makes so wide a gap too narrow, by a few tenths of an eV or, in the widest, by over 2 eV, so levels may lie further from one edge or both than is given, and one just inside the true gap may be missed. The edges' error also passes into the formation energies of charged states, and of those with a shallow or localised carrier."], "on_the_method": {"known_error": "This sort of defect wasn't checked systematically, but donors' levels deeper than 0.1 eV were 0.4 eV from measured ones on average, and anion vacancies' 0.6 eV; formation energies were 0.5 eV off for Schottky and Frenkel pairs, nearly all in halides, and a like calculation of neutral oxygen vacancies was 0.8 eV off."}}, "run_times": {"this_property": ["Our DFT code, HSE06 single point with band energies (28 atoms, 3×3×3 k-mesh, bands at 2 k-points): 69 s on 16 vCPUs (AMD EPYC).", "Our DFT code, r²SCAN single point with band energies (28 atoms, 4×4×4 k-mesh, bands at 4 k-points): 17 s on 4 vCPUs (AMD EPYC).", "Our DFT code, r²SCAN DFPT Γ-point phonons, permittivity and Born charges with their ground state (28 atoms, 3×3×3 k-mesh, further k-points of its own for the field's response): 50 s on 16 vCPUs (AMD EPYC).", "pydefect, finite-size charge corrections, 29 runs: 2 to 3 s each on 4 vCPUs (AMD EPYC), summing to 62 s.", "Its runs, timed or not, include those on the perfect crystal, and any on an element, but not those behind its hull of competing phases."]}}